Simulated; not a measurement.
{"formula": "Na3I2Br", "space_group": "Immm", "property": "refractive index and optical absorption", "method": {"name": "r²SCAN+rVV10 by independent particles, moved to HSE06's gap, without excitons, local fields, phonons or spin–orbit coupling", "program": "dft", "known_error": "In our tests on 54 crystals with direct gaps over 1.2 eV, it missed the refractive index measured below the gap by 3% on average, while Abbe numbers were about a quarter too high, and absorption near the edge was often only half the measured."}, "notes": ["If p, d or f levels of I form a band edge, spin–orbit coupling mixes them, which can shrink the spread between polarisations.", "The onsets rest on HSE06's gap, which is too narrow in such halides, and leave out excitons, which lower a real edge and so take back part of that error. In our tests on five, that gap lay from 1.5 eV under the measured edge of absorption to 0.3 above it.", "The remaining notes are on the crystal's structure and ground state.", "The gap of a halide in r²SCAN+rVV10 is typically 25 to 35% too narrow, by our tests.", "With spin–orbit coupling a gap in r²SCAN+rVV10 is usually too narrow, so it needn't be nearer the real one than the gap without."], "caution": "Some of these results are doubtful; see the notes after them.", "structure": {"cell": {"a": 4.403, "b": 6.257, "c": 13.24}, "sites": [["Na", "2a", 0, 0, 0], ["Na", "4i", 0, 0, 0.347], ["I", "4j", 0.5, 0, 0.1685], ["Br", "2d", 0.5, 0, 0.5]], "relaxed_in": "r²SCAN+rVV10", "starting_structure": "a calculated one from the Alexandria database"}, "values": {"refractive_index_at_long_wavelengths": 1.8, "electronic_permittivity": 3.25, "refractive_index_at_589_nm": 1.85, "birefringence_at_long_wavelengths": 0.001, "birefringence_at_589_nm": 0.001, "abbe_number": 28, "onset_of_direct_absorption_at_1_per_μm_eV": 4.86, "onset_above_band_gap_eV": 0.17, "onset_of_direct_absorption_at_10_per_μm_eV": 5.81, "direct_absorption_at_589_nm_per_μm": 0, "efficiency_of_an_ideal_solar_cell_0.5_μm_thick_by_direct_absorption_percent": 0.0}, "ground_state": {"method": "r²SCAN+rVV10", "program": "dft", "energy_above_hull_meV_per_atom": 11, "magnetic_order": "none"}, "notes_on_the_results": {"notes": ["Every transition is moved up by 0.36 eV, which makes the least direct gap 4.71 eV, as in HSE06. The band gap in HSE06 is 4.69 eV, and without phonons nothing is absorbed between the two.", "The transition across r²SCAN+rVV10's least direct gap, at Γ, is allowed: its Kane energy 2|p|²/m is 2.74 eV, as a mean over polarisations (8.2 along a, 0.00 along b and 0.00 along c).", "Some polarisation reaches 1 per μm at 4.73 eV, and at 4.95 eV all of them do, a spread of 0.21 eV. By axis, it is first reached at 4.73 eV along a, 4.91 eV along b and 4.95 eV along c.", "Up to 12 eV, the mean ε₂, smoothed by 0.1 eV, has peaks of 7.8 at 7.4 eV and 5.5 at 9.2 eV.", "Spin–orbit coupling, which is left out, narrows the least direct gap by 0.27 eV, and may move the onsets by as much."]}, "run_times": {"this_property": ["HSE06 single point with band energies (6 atoms, 36 k-points, bands at 2 k-points): 13 s on 16 vCPUs (Intel Xeon).", "r²SCAN+rVV10 single point with independent-particle optics (6 atoms, 120 k-points, 60-point k-mesh for the optics, 67 bands, k·p interpolation between the k-points): 51 s on 4 vCPUs (Intel Xeon).", "r²SCAN+rVV10 single point with independent-particle optics (6 atoms, 120 k-points, 1 k-point for the optics, 16 empty bands): 23 s on 4 vCPUs (Intel Xeon).", "Together these used 8.4 vCPU-minutes."]}}